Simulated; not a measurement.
{"material": "amorphous Hf₀.₉Ca₀.₁O₁.₉ on InAlAs₂", "family": "amorphous insulators on silicon, germanium and other cubic channels", "design": {"channel": "InAlAs2", "host": "Hf", "guest": "Ca", "share": 0.1, "nitrogen": 0}, "what": "one periodic stack of amorphous Hf₀.₉Ca₀.₁O₁.₉ and InAlAs₂(001), with two interfaces", "formula": "Al24Ca5Hf43In24As40O103", "method": "A stack is periodic, with two abrupt interfaces on InAlAs₂(001), and has no native oxide, interlayer, hydrogen or fixed charge. Both of the channel's faces end in Al and In. The insulator has just enough extra anions to take the electrons of the faces' cut bonds. The channel is an unstrained, ordered cell of eight atoms, and not a random alloy. The insulator was melted and quenched between the faces by the learned potential PET-MAD, with every mass set to 25 u, under restraints that keep the channel whole, its back bonds free of anions, the anions apart and the film unpolarised. Then r²SCAN relaxed it for up to about eight steps at one k-point, with the channel's inner planes held, and lined up the two sides by the potentials at their atoms. The insulator's edges are medians over 6 cells of the glass alone, which PET-MAD quenched and r²SCAN relaxed. They are from PBE0 with 1/ε∞ of exact exchange, in one snapshot of PET-MAD's zero-point and 300 K vibrations. The channel's edges are HSE06's at r²SCAN's lattice, with the valence edge raised as spin–orbit coupling raises r²SCAN's. The code is our DFT code, but for the channel's lattice and spin–orbit shift and the glass's ε∞, which are VASP's.", "check_against_measurements": {"summary": "This method failed its check, against internal photoemission from one group on 12 channels and photoemission from seven groups on silicon. Between channels, a change in the insulator's conduction edge over the channel's valence edge was 0.68 eV off (root mean square), where 0.5 was allowed and predicting no change gives 0.70. A change of insulator was 0.69 eV off for electrons, against 0.64, and 0.87 for holes, against 0.92. Without silica, both were about twice as far off as predicting no change. Against internal photoemission, the conduction edges of insulators other than silica lay 0.5 eV too low on silicon, on average, and 0.5 eV too high on germanium. Barriers for holes were 0.7 eV too high on average, and Al₂O₃'s and HfO₂'s on silicon 0.9 to 2.3 eV too high. Nine of the alloy channels weren't compared, SiGe among them. The channel's gap, which the barrier for electrons subtracts, is unchecked, as are the density, the permittivity and the bonds.", "properties": {}}, "caveats": ["The potential feels no long-range field, and it sets where the ions near the interface end up, and so the interface's dipole. Melting eight pairs again in r²SCAN moved their mean barriers by up to 0.7 eV, and the standard errors leave that out.", "A stack has a gap if r²SCAN gives it over 0.3 eV at its one k-point. The others are averaged in, and the mean is unsound if they are the majority.", "By our own rule, a cell is partly crystallised if its cations' strongest Bragg peak is over half a perfect crystal's. Glassy ones have 0.15 to 0.4 of it, and some lie between.", "The hybrid's gaps of these glasses can miss those of real films by about 2 eV either way. Silica's is 9.9 eV against a measured 8.9 (Afanas'ev and Stesmans, 2000)."], "this_stack": {"electron_barrier_ev": 2.184, "hole_barrier_ev": 2.692, "r2scan_gap_at_one_k_point_ev": 1.941}, "mean_of_all_stacks": {"electron_barrier_ev": 2.004, "hole_barrier_ev": 2.871, "percent_with_a_gap": 100.0}, "partly_crystallised": false, "strongest_bragg_peak_of_the_cations": 0.273, "mean_atom_of_the_channel_faces": {"bonds_to_insulator_anions": 2.062, "bonds_to_insulator_cations": 0.125, "bonds_along_the_face": 0.0, "share_with_under_four_bonds": 0.0}, "largest_force_left_ev_angstrom": 0.045, "quench_ps": 13.8, "structure_from_learned_potential": {"lattice_angstrom": [[11.771, 0.0, 0.0], [0.0, 11.771, 0.0], [0.0, 0.0, 31.865]], "sites_fractional": [["Al", 0.0048, 0.9828, 0.4659], ["In", 0.273, 0.2831, 0.4497], ["Al", 0.003, 0.5025, 0.4583], ["In", 0.2347, 0.7091, 0.4642], ["Al", 0.5294, 0.0219, 0.4617], ["In", 0.7404, 0.2372, 0.4563], ["Al", 0.4987, 0.4747, 0.4823], ["In", 0.7748, 0.7756, 0.4571], ["As", 0.1056, 0.3735, 0.411], ["As", 0.3968, 0.1287, 0.4143], ["As", 0.1207, 0.864, 0.4183], ["As", 0.3961, 0.6196, 0.4185], ["As", 0.6066, 0.3802, 0.4204], ["As", 0.8959, 0.1195, 0.418], ["As", 0.6171, 0.8789, 0.4148], ["As", 0.8853, 0.6254, 0.414], ["Al", 0.9965, 0.2443, 0.368], ["In", 0.2507, 0.9971, 0.3717], ["Al", 0.0037, 0.7511, 0.3692], ["In", 0.2552, 0.5095, 0.3702], ["Al", 0.5042, 0.2553, 0.3687], ["In", 0.7543, 0.0032, 0.3692], ["Al", 0.495, 0.7488, 0.3709], ["In", 0.7447, 0.4982, 0.3705], ["As", 0.1142, 0.125, 0.3232], ["As", 0.3858, 0.375, 0.3232], ["As", 0.1142, 0.625, 0.3232], ["As", 0.3858, 0.875, 0.3232], ["As", 0.6142, 0.125, 0.3232], ["As", 0.8858, 0.375, 0.3232], ["As", 0.6142, 0.625, 0.3232], ["As", 0.8858, 0.875, 0.3232], ["Al", 0.0, 0.0, 0.277], ["In", 0.25, 0.25, 0.277], ["Al", 0.0, 0.5, 0.277], ["In", 0.25, 0.75, 0.277], ["Al", 0.5, 0.0, 0.277], ["In", 0.75, 0.25, 0.277], ["Al", 0.5, 0.5, 0.277], ["In", 0.75, 0.75, 0.277], ["As", 0.1142, 0.375, 0.2309], ["As", 0.3858, 0.125, 0.2309], ["As", 0.1142, 0.875, 0.2309], ["As", 0.3858, 0.625, 0.2309], ["As", 0.6142, 0.375, 0.2309], ["As", 0.8858, 0.125, 0.2309], ["As", 0.6142, 0.875, 0.2309], ["As", 0.8858, 0.625, 0.2309], ["Al", 0.0, 0.25, 0.1847], ["In", 0.25, 0.0, 0.1847], ["Al", 0.0, 0.75, 0.1847], ["In", 0.25, 0.5, 0.1847], ["Al", 0.5, 0.25, 0.1847], ["In", 0.75, 0.0, 0.1847], ["Al", 0.5, 0.75, 0.1847], ["In", 0.75, 0.5, 0.1847], ["As", 0.1142, 0.125, 0.1385], ["As", 0.3858, 0.375, 0.1385], ["As", 0.1142, 0.625, 0.1385], ["As", 0.3858, 0.875, 0.1385], ["As", 0.6142, 0.125, 0.1385], ["As", 0.8858, 0.375, 0.1385], ["As", 0.6142, 0.625, 0.1385], ["As", 0.8858, 0.875, 0.1385], ["Al", 0.9954, 0.0042, 0.0928], ["In", 0.2477, 0.2503, 0.0911], ["Al", 0.0021, 0.4951, 0.0914], ["In", 0.2463, 0.7521, 0.0906], ["Al", 0.4942, 0.0063, 0.0939], ["In", 0.7469, 0.2547, 0.0882], ["Al", 0.5006, 0.5014, 0.092], ["In", 0.7543, 0.7457, 0.0936], ["As", 0.1041, 0.3645, 0.0416], ["As", 0.3867, 0.1275, 0.0441], ["As", 0.0998, 0.8769, 0.0467], ["As", 0.3881, 0.6257, 0.0455], ["As", 0.6113, 0.3862, 0.0405], ["As", 0.8852, 0.1237, 0.0417], ["As", 0.609, 0.8759, 0.0543], ["As", 0.8944, 0.6251, 0.0462], ["Al", 0.0029, 0.2299, 0.9881], ["In", 0.2241, 0.0183, 0.0057], ["Al", 0.984, 0.7621, 0.995], ["In", 0.2744, 0.4688, 0.0067], ["Al", 0.4929, 0.2578, 0.9938], ["In", 0.7649, 0.9621, 0.0071], ["Al", 0.5077, 0.7593, 0.0024], ["In", 0.7275, 0.5487, 0.0004], ["Hf", 0.1671, 0.6384, 0.916], ["Ca", 0.2257, 0.5938, 0.7701], ["O", 0.1295, 0.6382, 0.6001], ["O", 0.1122, 0.7546, 0.7823], ["O", 0.8068, 0.6104, 0.9418], ["O", 0.7715, 0.3436, 0.6128], ["O", 0.8398, 0.0317, 0.5498], ["Hf", 0.6128, 0.0706, 0.9214], ["O", 0.0203, 0.0062, 0.6475], ["O", 0.1181, 0.5761, 0.4785], ["O", 0.4185, 0.3378, 0.6011], ["O", 0.6738, 0.4441, 0.7627], ["Hf", 0.5068, 0.5941, 0.6604], ["O", 0.0215, 0.5795, 0.8892], ["O", 0.0958, 0.6621, 0.7044], ["Hf", 0.3967, 0.1396, 0.8637], ["Ca", 0.8352, 0.4, 0.792], ["O", 0.1375, 0.1426, 0.5911], ["O", 0.599, 0.731, 0.7835], ["Hf", 0.3505, 0.3551, 0.543], ["Hf", 0.1897, 0.6149, 0.6572], ["Hf", 0.4682, 0.6456, 0.8657], ["O", 0.2667, 0.2013, 0.9005], ["O", 0.2903, 0.1865, 0.6487], ["O", 0.9566, 0.2524, 0.5756], ["Hf", 0.6199, 0.6509, 0.5483], ["Hf", 0.8764, 0.8442, 0.5484], ["O", 0.9914, 0.4651, 0.5882], ["O", 0.5486, 0.609, 0.4969], ["O", 0.8405, 0.0603, 0.8083], ["O", 0.7714, 0.2711, 0.5209], ["Hf", 0.2529, 0.0526, 0.7606], ["Hf", 0.1546, 0.1068, 0.6679], ["Hf", 0.4434, 0.9381, 0.557], ["O", 0.4763, 0.2686, 0.9003], ["O", 0.9482, 0.4684, 0.5082], ["O", 0.4463, 0.9496, 0.4971], ["O", 0.2685, 0.9203, 0.5581], ["Hf", 0.8585, 0.2484, 0.8925], ["O", 0.7188, 0.5024, 0.5595], ["Hf", 0.4459, 0.1782, 0.6244], ["O", 0.3864, 0.103, 0.5679], ["O", 0.2987, 0.9056, 0.7889], ["O", 0.447, 0.4832, 0.8916], ["O", 0.6649, 0.9306, 0.9507], ["Hf", 0.903, 0.9786, 0.8647], ["Hf", 0.9994, 0.6694, 0.8282], ["O", 0.722, 0.2742, 0.8357], ["O", 0.1012, 0.0264, 0.7974], ["O", 0.597, 0.2223, 0.5854], ["O", 0.9907, 0.2668, 0.7869], ["O", 0.3331, 0.6976, 0.905], ["O", 0.0603, 0.9396, 0.8856], ["Hf", 0.9649, 0.0824, 0.5903], ["Hf", 0.2183, 0.0826, 0.542], ["O", 0.0291, 0.248, 0.6555], ["O", 0.5177, 0.4017, 0.5324], ["Hf", 0.101, 0.3481, 0.6079], ["Hf", 0.3717, 0.2938, 0.7736], ["O", 0.1488, 0.7287, 0.8597], ["O", 0.4483, 0.8265, 0.8542], ["O", 0.604, 0.9999, 0.5738], ["Hf", 0.5494, 0.5556, 0.7722], ["O", 0.749, 0.7448, 0.5217], ["O", 0.0995, 0.0513, 0.4993], ["O", 0.9925, 0.1403, 0.8821], ["O", 0.9898, 0.7157, 0.5482], ["O", 0.4628, 0.4169, 0.743], ["O", 0.43, 0.8341, 0.9668], ["O", 0.1689, 0.4497, 0.6499], ["O", 0.9177, 0.2886, 0.949], ["O", 0.872, 0.1265, 0.7108], ["O", 0.57, 0.0964, 0.8565], ["O", 0.7984, 0.8565, 0.8851], ["Hf", 0.1017, 0.3721, 0.821], ["Hf", 0.1487, 0.8835, 0.8302], ["Hf", 0.8654, 0.5111, 0.8956], ["O", 0.7748, 0.095, 0.8953], ["Hf", 0.6948, 0.1283, 0.5478], ["O", 0.8868, 0.6903, 0.774], ["O", 0.3496, 0.6311, 0.6795], ["O", 0.8274, 0.0991, 0.6298], ["O", 0.1061, 0.1346, 0.9691], ["Ca", 0.5451, 0.0565, 0.7169], ["O", 0.4031, 0.633, 0.8033], ["O", 0.4556, 0.9735, 0.6369], ["O", 0.2666, 0.9878, 0.8673], ["O", 0.3568, 0.4203, 0.4822], ["O", 0.3769, 0.1538, 0.7374], ["O", 0.5353, 0.7949, 0.5707], ["O", 0.089, 0.7116, 0.9619], ["Hf", 0.8559, 0.2502, 0.6593], ["Hf", 0.4703, 0.8487, 0.7911], ["O", 0.5943, 0.1754, 0.968], ["O", 0.6262, 0.6905, 0.9812], ["O", 0.4483, 0.0271, 0.9131], ["O", 0.5881, 0.6112, 0.7135], ["O", 0.5815, 0.9764, 0.7849], ["O", 0.2969, 0.1589, 0.8105], ["O", 0.2729, 0.2256, 0.5134], ["Hf", 0.327, 0.372, 0.9118], ["O", 0.2554, 0.9767, 0.6954], ["Hf", 0.7239, 0.7687, 0.9331], ["O", 0.94, 0.3746, 0.86], ["O", 0.7807, 0.8381, 0.6015], ["O", 0.2323, 0.4961, 0.9431], ["Hf", 0.3622, 0.8778, 0.9132], ["O", 0.7344, 0.3914, 0.9019], ["O", 0.2138, 0.7054, 0.5304], ["O", 0.7822, 0.3386, 0.7024], ["O", 0.9721, 0.9439, 0.7333], ["O", 0.2303, 0.3852, 0.7777], ["O", 0.6183, 0.7049, 0.889], ["O", 0.0579, 0.524, 0.8011], ["O", 0.6317, 0.1058, 0.4885], ["O", 0.5339, 0.5695, 0.5973], ["O", 0.838, 0.5938, 0.8446], ["Ca", 0.7406, 0.7493, 0.8288], ["O", 0.5437, 0.7643, 0.6541], ["Hf", 0.8698, 0.9705, 0.6803], ["Hf", 0.3685, 0.8609, 0.6714], ["O", 0.4755, 0.2892, 0.8228], ["Hf", 0.0817, 0.5689, 0.5426], ["O", 0.6898, 0.9507, 0.678], ["O", 0.1994, 0.4245, 0.5591], ["O", 0.2121, 0.4006, 0.866], ["O", 0.2427, 0.7937, 0.6341], ["O", 0.5876, 0.5251, 0.8347], ["Hf", 0.6312, 0.8868, 0.6221], ["Hf", 0.5843, 0.3728, 0.8652], ["O", 0.9004, 0.8891, 0.485], ["Hf", 0.6173, 0.3386, 0.714], ["Hf", 0.1471, 0.0755, 0.909], ["O", 0.8599, 0.8284, 0.9765], ["O", 0.4538, 0.8626, 0.7256], ["Hf", 0.6015, 0.3982, 0.5948], ["O", 0.8601, 0.7998, 0.6917], ["O", 0.9587, 0.8458, 0.828], ["O", 0.5487, 0.2092, 0.6735], ["Hf", 0.1523, 0.7999, 0.5772], ["O", 0.6298, 0.1987, 0.7549], ["O", 0.578, 0.4334, 0.6584], ["O", 0.231, 0.9552, 0.9452], ["Ca", 0.6711, 0.7787, 0.7169], ["Hf", 0.9739, 0.1081, 0.764], ["O", 0.1245, 0.1386, 0.7281], ["Hf", 0.8556, 0.3898, 0.5568], ["O", 0.3797, 0.3423, 0.9749], ["Hf", 0.6743, 0.1235, 0.8079], ["Hf", 0.9851, 0.769, 0.7349], ["O", 0.0283, 0.9231, 0.5707]]}, "structure_after_r2scan": {"lattice_angstrom": [[11.771, 0.0, 0.0], [0.0, 11.771, 0.0], [0.0, 0.0, 31.865]], "sites_fractional": [["Al", 0.0163, 0.9855, 0.4663], ["In", 0.2771, 0.278, 0.4505], ["Al", 0.008, 0.5061, 0.4572], ["In", 0.2397, 0.7129, 0.4628], ["Al", 0.5289, 0.0285, 0.4694], ["In", 0.7411, 0.2288, 0.4624], ["Al", 0.5096, 0.475, 0.4777], ["In", 0.7808, 0.7792, 0.4589], ["As", 0.1096, 0.3706, 0.4122], ["As", 0.4024, 0.1269, 0.4156], ["As", 0.1254, 0.8655, 0.4173], ["As", 0.4002, 0.6211, 0.418], ["As", 0.6168, 0.3717, 0.4202], ["As", 0.8979, 0.1207, 0.4203], ["As", 0.6149, 0.8818, 0.4203], ["As", 0.8861, 0.6282, 0.4142], ["Al", 0.9963, 0.2442, 0.3688], ["In", 0.254, 0.9995, 0.3715], ["Al", 0.005, 0.7527, 0.369], ["In", 0.2563, 0.5092, 0.3707], ["Al", 0.5061, 0.2546, 0.3689], ["In", 0.7533, 0.0026, 0.3717], ["Al", 0.4987, 0.7521, 0.3714], ["In", 0.7467, 0.4984, 0.3707], ["As", 0.1142, 0.125, 0.3232], ["As", 0.3858, 0.375, 0.3232], ["As", 0.1142, 0.625, 0.3232], ["As", 0.3858, 0.875, 0.3232], ["As", 0.6142, 0.125, 0.3232], ["As", 0.8858, 0.375, 0.3232], ["As", 0.6142, 0.625, 0.3232], ["As", 0.8858, 0.875, 0.3232], ["Al", 0.0, 0.0, 0.277], ["In", 0.25, 0.25, 0.277], ["Al", 0.0, 0.5, 0.277], ["In", 0.25, 0.75, 0.277], ["Al", 0.5, 0.0, 0.277], ["In", 0.75, 0.25, 0.277], ["Al", 0.5, 0.5, 0.277], ["In", 0.75, 0.75, 0.277], ["As", 0.1142, 0.375, 0.2309], ["As", 0.3858, 0.125, 0.2309], ["As", 0.1142, 0.875, 0.2309], ["As", 0.3858, 0.625, 0.2309], ["As", 0.6142, 0.375, 0.2309], ["As", 0.8858, 0.125, 0.2309], ["As", 0.6142, 0.875, 0.2309], ["As", 0.8858, 0.625, 0.2309], ["Al", 0.0, 0.25, 0.1847], ["In", 0.25, 0.0, 0.1847], ["Al", 0.0, 0.75, 0.1847], ["In", 0.25, 0.5, 0.1847], ["Al", 0.5, 0.25, 0.1847], ["In", 0.75, 0.0, 0.1847], ["Al", 0.5, 0.75, 0.1847], ["In", 0.75, 0.5, 0.1847], ["As", 0.1142, 0.125, 0.1385], ["As", 0.3858, 0.375, 0.1385], ["As", 0.1142, 0.625, 0.1385], ["As", 0.3858, 0.875, 0.1385], ["As", 0.6142, 0.125, 0.1385], ["As", 0.8858, 0.375, 0.1385], ["As", 0.6142, 0.625, 0.1385], ["As", 0.8858, 0.875, 0.1385], ["Al", 0.9958, 0.0033, 0.0923], ["In", 0.2472, 0.25, 0.0907], ["Al", 0.0013, 0.4955, 0.0909], ["In", 0.2462, 0.7518, 0.0909], ["Al", 0.4945, 0.0059, 0.0934], ["In", 0.7461, 0.2548, 0.0883], ["Al", 0.5001, 0.5016, 0.0914], ["In", 0.7536, 0.746, 0.0935], ["As", 0.102, 0.3629, 0.0411], ["As", 0.3854, 0.1267, 0.0433], ["As", 0.0994, 0.874, 0.0462], ["As", 0.3857, 0.6254, 0.0449], ["As", 0.6106, 0.3852, 0.0396], ["As", 0.8828, 0.1223, 0.0417], ["As", 0.6071, 0.8738, 0.0535], ["As", 0.8924, 0.6252, 0.0454], ["Al", 0.9998, 0.2266, 0.9882], ["In", 0.2229, 0.0158, 0.0048], ["Al", 0.9817, 0.7611, 0.9942], ["In", 0.2714, 0.4684, 0.0057], ["Al", 0.4899, 0.2575, 0.9932], ["In", 0.7622, 0.9612, 0.0064], ["Al", 0.505, 0.758, 0.0015], ["In", 0.7264, 0.5486, 0.999], ["Hf", 0.1606, 0.6352, 0.9147], ["Ca", 0.2199, 0.5866, 0.77], ["O", 0.1553, 0.6317, 0.5969], ["O", 0.1098, 0.7529, 0.7825], ["O", 0.8037, 0.6101, 0.9398], ["O", 0.7848, 0.3488, 0.6116], ["O", 0.8553, 0.0344, 0.5435], ["Hf", 0.6081, 0.0696, 0.9204], ["O", 0.0193, 0.0195, 0.6429], ["O", 0.1228, 0.5808, 0.4765], ["O", 0.4223, 0.3569, 0.5979], ["O", 0.6717, 0.4451, 0.7603], ["Hf", 0.528, 0.5944, 0.6543], ["O", 0.014, 0.5787, 0.8876], ["O", 0.12, 0.653, 0.7069], ["Hf", 0.3911, 0.1348, 0.8624], ["Ca", 0.8297, 0.387, 0.7885], ["O", 0.1519, 0.1366, 0.5892], ["O", 0.5992, 0.7264, 0.7822], ["Hf", 0.3604, 0.3647, 0.5388], ["Hf", 0.2039, 0.616, 0.655], ["Hf", 0.4644, 0.6429, 0.8647], ["O", 0.2628, 0.1972, 0.9001], ["O", 0.2772, 0.2208, 0.6478], ["O", 0.9804, 0.2578, 0.569], ["Hf", 0.6305, 0.6462, 0.5456], ["Hf", 0.8912, 0.8501, 0.5481], ["O", 0.0054, 0.4681, 0.5888], ["O", 0.5651, 0.6073, 0.4929], ["O", 0.8356, 0.0553, 0.8057], ["O", 0.7741, 0.2723, 0.5258], ["Hf", 0.2481, 0.0519, 0.7584], ["Hf", 0.1552, 0.1156, 0.6647], ["Hf", 0.4559, 0.9333, 0.5654], ["O", 0.4702, 0.2653, 0.8992], ["O", 0.9568, 0.4728, 0.5076], ["O", 0.4348, 0.976, 0.5061], ["O", 0.2802, 0.9137, 0.5636], ["Hf", 0.8552, 0.2478, 0.8926], ["O", 0.7325, 0.5058, 0.5575], ["Hf", 0.4386, 0.2085, 0.6258], ["O", 0.3933, 0.0935, 0.5824], ["O", 0.2943, 0.9063, 0.7874], ["O", 0.4407, 0.4799, 0.8906], ["O", 0.6597, 0.9306, 0.9505], ["Hf", 0.8989, 0.9788, 0.8627], ["Hf", 0.9954, 0.6691, 0.8267], ["O", 0.7151, 0.2708, 0.8341], ["O", 0.093, 0.0196, 0.7945], ["O", 0.597, 0.2269, 0.589], ["O", 0.986, 0.2584, 0.7849], ["O", 0.3275, 0.6937, 0.9038], ["O", 0.0565, 0.9397, 0.8829], ["Hf", 0.9762, 0.0896, 0.5841], ["Hf", 0.2391, 0.0737, 0.5418], ["O", 0.0307, 0.2552, 0.6524], ["O", 0.5308, 0.4004, 0.5278], ["Hf", 0.1182, 0.3503, 0.6068], ["Hf", 0.3672, 0.2894, 0.7725], ["O", 0.1419, 0.7283, 0.8591], ["O", 0.442, 0.8223, 0.8522], ["O", 0.6171, 0.9964, 0.5787], ["Hf", 0.5434, 0.552, 0.7714], ["O", 0.7594, 0.7517, 0.5252], ["O", 0.1164, 0.0512, 0.4994], ["O", 0.989, 0.1404, 0.8812], ["O", 0.9994, 0.717, 0.5519], ["O", 0.4605, 0.4099, 0.7419], ["O", 0.4266, 0.8313, 0.9657], ["O", 0.1871, 0.4515, 0.649], ["O", 0.9143, 0.2848, 0.949], ["O", 0.8728, 0.1164, 0.7041], ["O", 0.5649, 0.0944, 0.8555], ["O", 0.7915, 0.8614, 0.885], ["Hf", 0.0949, 0.3674, 0.8196], ["Hf", 0.1481, 0.8831, 0.8287], ["Hf", 0.8563, 0.5131, 0.8918], ["O", 0.7707, 0.0957, 0.8942], ["Hf", 0.7092, 0.1276, 0.5575], ["O", 0.8832, 0.6935, 0.7664], ["O", 0.3692, 0.6621, 0.6658], ["O", 0.8224, 0.1181, 0.6175], ["O", 0.1019, 0.1305, 0.9687], ["Ca", 0.549, 0.0452, 0.7157], ["O", 0.3988, 0.6315, 0.8018], ["O", 0.4688, 0.9119, 0.6359], ["O", 0.2632, 0.9857, 0.8663], ["O", 0.3653, 0.4221, 0.4784], ["O", 0.3765, 0.1494, 0.7369], ["O", 0.5526, 0.7896, 0.5703], ["O", 0.0855, 0.7086, 0.9609], ["Hf", 0.8595, 0.2485, 0.658], ["Hf", 0.4682, 0.8414, 0.7886], ["O", 0.5899, 0.1751, 0.9668], ["O", 0.6241, 0.6896, 0.9807], ["O", 0.4447, 0.0229, 0.912], ["O", 0.5727, 0.6099, 0.7135], ["O", 0.5764, 0.9717, 0.7845], ["O", 0.2889, 0.1563, 0.8092], ["O", 0.3017, 0.2193, 0.5159], ["Hf", 0.3214, 0.369, 0.9109], ["O", 0.2566, 0.989, 0.6916], ["Hf", 0.7201, 0.7687, 0.9321], ["O", 0.9327, 0.3739, 0.8581], ["O", 0.819, 0.8762, 0.6074], ["O", 0.2261, 0.4931, 0.9423], ["Hf", 0.3581, 0.8742, 0.912], ["O", 0.7288, 0.3905, 0.9005], ["O", 0.2202, 0.708, 0.5286], ["O", 0.7815, 0.3315, 0.7021], ["O", 0.9735, 0.9361, 0.7285], ["O", 0.2261, 0.3821, 0.7777], ["O", 0.6135, 0.7051, 0.8882], ["O", 0.0516, 0.5202, 0.8001], ["O", 0.6373, 0.1049, 0.4956], ["O", 0.5368, 0.562, 0.591], ["O", 0.8326, 0.6002, 0.8415], ["Ca", 0.739, 0.759, 0.8271], ["O", 0.6456, 0.7128, 0.6459], ["Hf", 0.8777, 0.9543, 0.6728], ["Hf", 0.3501, 0.8522, 0.6724], ["O", 0.4702, 0.2849, 0.8214], ["Hf", 0.0937, 0.5695, 0.541], ["O", 0.7002, 0.9353, 0.6796], ["O", 0.206, 0.4254, 0.5551], ["O", 0.2028, 0.3954, 0.8656], ["O", 0.2088, 0.8019, 0.6392], ["O", 0.5809, 0.5204, 0.834], ["Hf", 0.6542, 0.8694, 0.623], ["Hf", 0.5785, 0.3688, 0.8641], ["O", 0.9166, 0.8846, 0.4846], ["Hf", 0.6156, 0.3352, 0.7129], ["Hf", 0.1423, 0.0737, 0.9083], ["O", 0.8578, 0.8285, 0.9759], ["O", 0.4407, 0.8548, 0.7245], ["Hf", 0.615, 0.4001, 0.5897], ["O", 0.8875, 0.7839, 0.6832], ["O", 0.9462, 0.8395, 0.8277], ["O", 0.542, 0.2051, 0.6753], ["Hf", 0.156, 0.7994, 0.5772], ["O", 0.6307, 0.1944, 0.7537], ["O", 0.587, 0.4315, 0.6555], ["O", 0.2268, 0.9518, 0.9441], ["Ca", 0.7162, 0.7365, 0.7155], ["Hf", 0.969, 0.1013, 0.7593], ["O", 0.1194, 0.1377, 0.7257], ["Hf", 0.872, 0.3927, 0.5565], ["O", 0.3763, 0.3418, 0.9743], ["Hf", 0.67, 0.119, 0.807], ["Hf", 0.998, 0.7632, 0.731], ["O", 0.0421, 0.9282, 0.5676]]}, "definitions": "The barrier for holes is the channel's valence edge less the insulator's, and that for electrons is the insulator's conduction edge less the channel's. By our own rule, the glass's valence edge passes over one filled level for every 20 anions, which in oxides usually puts it 0.2 to 0.7 eV under the highest, and with nitrogen can put it further. Its conduction edge passes over up to as many empty levels that are spread over fewer than ten atoms.", "run_times": ["r²SCAN and HSE06 on the channel's crystal in our DFT code (8 atoms): 322 s on 16 vCPUs (Intel Xeon).", "melt, quench and vibrations of the glass with PET-MAD, 6 runs (99 atoms): 1,165 to 2,119 s each on 4 vCPUs (AMD EPYC, Intel Xeon).", "r²SCAN relaxation of the glass in our DFT code, 6 runs (99 atoms): 106 to 568 s each on 16 vCPUs (AMD EPYC, Intel Xeon).", "levels of the glass in our DFT code, once with HSE06 and twice with dielectric-dependent PBE0, 6 runs (99 atoms): 459 to 1,024 s each on 16 vCPUs (AMD EPYC, Intel Xeon).", "melt and quench of the insulator on the channel with PET-MAD, 10 runs (239 atoms): 712 to 2,001 s each on 16 vCPUs (AMD EPYC, Intel Xeon).", "r²SCAN relaxation of the stack in our DFT code, 10 runs (239 atoms): 328 to 1,523 s each on 16 vCPUs (AMD EPYC, Intel Xeon)."]}